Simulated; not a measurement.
{"formula": "ZnSeO4·H2O", "space_group": "C2/c", "property": "relaxed structure and formation energy", "method": {"name": "r²SCAN", "program": "dft", "known_error": "On oxides and halides in our tests, it missed measured formation enthalpies by 0.07 eV per atom and volumes by 1% on average. Its competing phases and elements may have used one too. Put on one zero, their energies agreed within 0.13 meV per atom in nine of ten, but about one magnetic run in fifty ended in another state."}, "notes": ["A learned potential took the relaxation's first steps, and DFT finished it. No distortion of lower symmetry was looked for, except any that an order of spins or orbitals brings, so the crystal may be unstable against one.", "The hull is built from a list of measured and predicted phases of these elements, in the same method. Most of those were relaxed by a learned potential and then loosely by DFT, which in a few left the potential's cell as it was.", "The formation energy leaves out zero-point energy, which matters with so much hydrogen.", "A label such as O1 counts that element's sites, in the structure's order.", "The formation energy is relative to hcp Zn, H₂ molecules, trigonal Se and O₂ molecules.", "Our list of phases has no other structure of this formula, so none was compared.", "The gap in r²SCAN is typically 20 to 30% too narrow, by our tests."], "structure": {"cell": {"a": 6.997, "b": 8.063, "c": 7.62, "beta": 116.27}, "sites": [["Zn", "4c", 0.25, 0.25, 0], ["H", "8f", 0.081, 0.0485, 0.7025], ["Se", "4e", 0, 0.4149, 0.25], ["O", "4e", 0, 0.8788, 0.25], ["O", "8f", 0.0124, 0.3002, 0.078], ["O", "8f", 0.2158, 0.467, 0.8456]], "relaxed_in": "r²SCAN", "before_relaxation": {"source": "a calculated one from the Materials Project", "space_group": "C2/c", "cell": {"a": 7.069, "b": 8.217, "c": 7.76, "beta": 115.59}, "sites": [["Zn", "4c", 0.25, 0.25, 0], ["H", "8f", 0.0837, 0.0516, 0.7041], ["Se", "4e", 0, 0.4127, 0.25], ["O", "4e", 0, 0.8767, 0.25], ["O", "8f", 0.0135, 0.297, 0.0791], ["O", "8f", 0.217, 0.4702, 0.845]]}}, "values": {"formation_energy_eV_per_atom": -1.066, "energy_above_hull_meV_per_atom": 0, "cohesive_energy_eV_per_atom": 3.61, "band_gap_eV": 3.68, "gap_is_direct": true, "least_direct_gap_eV": 3.68, "density_g_per_cm3": 3.9, "volume_Å3_per_atom": 10.71, "magnetic_order": "none", "dimensions_of_bonding": 3, "is_polar": false, "nearest_neighbours_Å": {"H–O": 0.99, "Se–O": 1.64, "Zn–O": 2.04}, "neighbours": {"Zn": "6 O (2 at 2.04, 2 at 2.06 and 2 at 2.20 Å) [ZnO₆ octahedron, angles 85 to 95°]", "H": "1 O at 0.99 Å, facing 1 O at 1.75 Å (O–H···O 162°)", "Se": "4 O (2 at 1.64 and 2 at 1.66 Å) [SeO₄ tetrahedron]", "O1": "2 H at 0.99 Å (107° apart) and 2 Zn at 2.20 Å (Zn–O–Zn 124°)", "O2": "1 Se at 1.64 Å and 1 Zn at 2.04 Å (Se–O–Zn 133°)", "O3": "1 Se at 1.66 Å and 1 Zn at 2.06 Å (Se–O–Zn 126°)"}, "shortest_distances_of_other_pairs_Å": {"Zn–Zn": 3.87}, "lowest_mixture_of_other_formulas": [{"formula": "ZnSeO4·2H2O", "space_group": "Pbca", "share_of_atoms": 0.667, "formation_energy_eV_per_atom": -1.056, "structure_is_from": "the Materials Project"}, {"formula": "ZnSeO4", "space_group": "Pnma", "share_of_atoms": 0.333, "formation_energy_eV_per_atom": -1.035, "structure_is_from": "the Materials Project"}], "energy_above_that_mixture_meV_per_atom": -17}, "measured": ["Measured: formation enthalpy -993 kJ/mol for ZnSeO4(H2O).", "Measured: formation enthalpy -983.07 kJ/mol for ZnSeO4(H2O), or -1.1321 eV/atom (298.15 K, solution calorimetry)."], "notes_on_the_results": {"notes": ["Through its 6 O, Zn shares corners with 2 Zn (Zn–O–Zn 124°) and 4 Se. Through its 4 O, Se shares corners with 4 Zn.", "The relaxed crystal is itself among the listed phases, one from the Materials Project, and the Materials Project or the COD lists a sample in its space group.", "No moments survive from a start with parallel spins.", "The band gap is direct, at Γ."]}, "run_times": {"relaxation_and_ground_state": ["r²SCAN single point (18 atoms, 48 k-points, spin-polarised): 15 s on 4 vCPUs (AMD EPYC).", "r²SCAN single point (18 atoms, 243 k-points): 9 s on 16 vCPUs (AMD EPYC).", "r²SCAN relaxation (18 atoms, 48 k-points, 7 steps): 8 s on 16 vCPUs (AMD EPYC).", "r²SCAN single point with band energies (18 atoms, 48 k-points, bands at 89 k-points): 8 s on 16 vCPUs (AMD EPYC).", "r²SCAN single point with band energies (18 atoms, 48 k-points, bands at 16 k-points): 7 s on 4 vCPUs (AMD EPYC).", "Together these used 8.1 vCPU-minutes."]}}